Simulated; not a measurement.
{"material": "amorphous SiO₂/largely crystalline HfO₂ with an oxide layer of 50% Tm and 50% Y", "family": "dipole layers between amorphous silica and largely crystalline hafnia", "design": {"dopant": "Y", "codopant": "Tm", "share": 50}, "added_cations_1e14_per_cm2": {"Tm": 3.63, "Y": 3.63}, "method": "Learned potentials made this structure. NEP89 quenched the two films, and PET-MAD relaxed them, and then, with every mass set to 25 u, melted the middle of the stack at 5000 K, held it at 3200 K for 4.5 ps, cooled it to 1400 K in 9 ps and then to 100 K, and relaxed it. r²SCAN in our DFT code at 500 eV (PAW, Γ point, dipole correction) then relaxed it for up to 12 steps, towards 0.12 eV/Å. Atoms tagged 0 stayed where the potentials put them, and those tagged 2 moved as one body. The undoped stacks' and crystalline oxides' values were calculated beforehand in our DFT code, with the same PAW files. A threshold shift is the vacuum step of a blank, which is the same stack with a layer of HfO₂, less this stack's. The learned potential is poor for open 4f shells, so it melted Lu in place of Tm, and only the DFT relaxation tells the two apart. There Tm is trivalent, with its 4f electrons held in the core, so their levels are left out of the gap.", "check_against_measurements": "This method missed its check: for six elements, differences between mean shifts were 0.32 V off, where 0.25 was allowed and predicting no change gives 0.44. That supports a large change's direction, and not its size. The other quantities are unchecked. No measured shift was compared for Tm. Measured with Y alone, in other stacks: −0.14 V for 0.1 nm of its oxide, and −0.22 V for 0.7 nm (Zheng et al., IEEE Transactions on Electron Devices, 2022).", "limits": "There is no silicon channel, gate metal or fixed charge, and the layer was put at the interface by hand. The potentials have no explicit long-range electrostatics. PET-MAD's energies favour large dipoles more than r²SCAN's do, so it probably exaggerates differences between layers. The slab's free faces can set its gap. The melt's height is fixed by an assumed volume for each oxide, which the added thickness mostly repeats.", "note": "This is one small glass. Its step scatters from glass to glass by 0.6 to 1.2 V, depending on the layer, so only the mean of many is a prediction. A state's shares are as our DFT code divides it among the atoms, and another division would give other shares.", "caution": "Some of these results are doubtful; see the notes after them.", "zero_of_the_shifts": "The blank only adds HfO₂ to HfO₂, which should shift nothing, yet its vacuum step lies 0.26 ± 0.05 V from that of the stack with no layer, for an unknown cause. So the zero of these shifts is unsure by about that much, and those from the blank were mostly more negative than the measured ones.", "threshold_shift_of_all_cells_V": {"mean": -0.305, "standard_error": 0.077, "cells": 127, "mean_from_the_stack_with_no_layer": -0.043}, "r2SCAN": {"vacuum_step_hafnia_less_silica_eV": -2.88, "slab_gap_eV": 3.335, "highest_filled_state_shares": {"Si": 0.0, "O": 0.95, "Hf": 0.04, "Y": 0.01, "Tm": 0.0}, "lowest_empty_state_shares": {"Si": 0.0, "O": 0.39, "Hf": 0.6, "Y": 0.0, "Tm": 0.0}, "threshold_shift_V": 1.085, "largest_force_left_eV_per_angstrom": 0.091, "dopants": {"Tm": {"effective_coordination_number": 5.6, "oxygen_bond_angstrom": 2.227, "share_of_its_oxygens_on_Si": 0.42, "share_of_its_oxygens_on_Hf": 0.71}, "Y": {"effective_coordination_number": 5.4, "oxygen_bond_angstrom": 2.286, "share_of_its_oxygens_on_Si": 0.43, "share_of_its_oxygens_on_Hf": 0.57}}, "Si_O_Si_bridges": 40, "oxygens_on_one_Si": 16, "O_O_bonds": 0}, "structure_from_the_learned_potentials": {"cell_angstrom": [10.5, 10.5, 29.0], "elements": "Si O O Si O O Si O O O O O O O O O O O Si Si O Si O O O O Si Si O O Si O O Si Si O Si O Si Si O O O O Si Si O O O O O O O Si Si O O O Si Si Si O O Si O O O Si O O O Si O O O O Hf O O O O Hf O O O O Hf O O O O O O Hf O Hf O O Hf O O O O Hf Hf Hf Hf Hf O Hf Hf Hf Hf O Hf Hf Hf O Hf O O O O Hf O Hf O O O O O O O O O O Hf O O Hf O Hf O O O Y O O Tm O O Y O O O Y Tm Y Tm Tm O O O O", "tags": "00100110100011011001000010011011101100100111100001101101110010010111010111121121111211222212122221221222112121112122112211122111221212221122211211111111111111111111", "positions_angstrom": [[9.808, 4.388, 5.989], [6.827, 3.411, 7.782], [9.833, 6.458, 11.988], [0.954, 9.727, 6.436], [6.502, 7.398, 5.44], [5.049, 6.878, 9.756], [3.013, 4.508, 9.182], [2.878, 5.903, 8.344], [8.639, 7.336, 9.769], [0.759, 0.532, 5.45], [5.803, 4.938, 5.992], [9.678, 7.114, 7.444], [5.813, 2.844, 12.479], [4.738, 0.634, 11.429], [9.866, 4.404, 7.603], [2.994, 8.283, 9.266], [7.582, 9.08, 11.404], [4.779, 7.23, 7.277], [6.358, 0.833, 6.424], [8.473, 10.348, 11.104], [8.28, 4.0, 5.594], [10.03, 7.358, 5.881], [0.396, 3.266, 5.496], [7.738, 0.859, 7.323], [3.622, 4.882, 10.713], [0.888, 8.255, 5.755], [6.811, 3.658, 6.186], [10.067, 6.924, 10.457], [2.421, 9.85, 11.233], [4.859, 0.7, 7.14], [0.034, 4.172, 9.107], [2.509, 7.233, 11.789], [5.37, 6.139, 12.268], [3.263, 0.778, 7.574], [5.832, 3.48, 9.033], [9.813, 8.324, 19.965], [3.914, 7.117, 8.62], [10.159, 9.804, 7.458], [2.172, 2.261, 13.257], [6.037, 6.415, 6.635], [4.265, 3.652, 8.601], [8.362, 4.228, 12.743], [2.449, 1.886, 11.68], [1.631, 3.711, 9.06], [5.968, 1.692, 11.358], [0.844, 1.93, 6.301], [7.196, 6.24, 7.794], [6.655, 10.052, 5.443], [10.175, 5.834, 5.314], [3.086, 1.272, 14.25], [0.196, 5.678, 9.692], [2.39, 1.992, 6.864], [0.552, 8.2, 10.374], [3.207, 0.697, 10.83], [7.415, 8.677, 5.837], [7.515, 1.173, 11.561], [9.803, 3.232, 10.186], [3.195, 0.919, 9.213], [9.21, 0.554, 7.97], [8.287, 7.394, 8.212], [1.094, 1.392, 20.079], [6.299, 2.237, 5.579], [8.869, 8.301, 5.193], [2.155, 8.337, 10.694], [10.222, 1.77, 7.5], [6.218, 4.62, 10.127], [2.7, 3.736, 13.677], [5.138, 5.637, 10.771], [7.6, 8.695, 7.48], [8.958, 0.237, 9.568], [2.43, 9.941, 7.104], [9.116, 5.62, 13.164], [9.23, 0.869, 16.215], [5.808, 4.908, 17.672], [6.061, 5.422, 20.184], [6.245, 9.072, 23.796], [6.706, 3.596, 14.082], [2.218, 0.186, 20.058], [2.747, 9.075, 23.798], [10.177, 0.596, 19.833], [10.077, 8.039, 15.438], [7.195, 0.684, 15.561], [3.154, 7.02, 15.161], [4.491, 6.669, 21.793], [9.68, 0.144, 12.176], [1.727, 9.357, 14.988], [4.49, 2.672, 23.37], [9.743, 6.633, 23.755], [0.993, 9.394, 21.984], [2.743, 3.82, 23.807], [6.316, 7.412, 15.746], [6.241, 1.379, 23.74], [4.564, 8.914, 13.342], [2.744, 0.009, 22.264], [0.986, 1.424, 21.785], [6.245, 0.01, 22.268], [4.489, 1.419, 21.784], [3.302, 4.872, 16.701], [9.745, 0.013, 22.27], [9.745, 9.077, 23.802], [8.87, 5.489, 19.478], [4.494, 9.392, 21.979], [7.994, 1.423, 21.788], [4.495, 7.926, 23.374], [1.235, 8.829, 19.64], [6.202, 8.655, 17.413], [0.991, 2.671, 23.375], [7.88, 4.385, 18.138], [6.238, 3.82, 23.797], [1.889, 4.205, 17.949], [8.167, 7.321, 19.734], [3.645, 9.83, 14.703], [7.996, 7.926, 23.375], [2.831, 7.849, 20.092], [6.242, 5.26, 22.274], [2.742, 5.261, 22.28], [5.042, 3.736, 19.108], [7.185, 10.46, 17.544], [0.994, 7.928, 23.38], [9.741, 1.381, 23.745], [0.892, 5.854, 17.279], [5.168, 9.942, 16.026], [9.369, 3.113, 17.788], [9.743, 5.263, 22.281], [7.997, 6.672, 21.792], [1.35, 7.545, 16.194], [8.188, 2.172, 14.302], [6.224, 8.207, 19.556], [7.994, 4.146, 21.987], [7.998, 9.394, 21.982], [3.42, 5.077, 19.537], [2.744, 6.632, 23.751], [7.748, 9.7, 14.415], [2.739, 1.378, 23.735], [0.993, 4.147, 21.992], [6.247, 6.63, 23.745], [4.754, 6.101, 16.192], [1.393, 8.747, 17.732], [4.489, 4.143, 21.982], [7.992, 2.674, 23.374], [9.741, 3.822, 23.807], [4.516, 6.883, 19.683], [3.841, 2.76, 17.97], [0.989, 6.674, 21.797], [5.104, 4.766, 14.703], [9.958, 3.212, 15.583], [1.492, 3.021, 16.417], [0.555, 2.13, 13.588], [8.466, 6.702, 15.76], [4.495, 7.509, 17.729], [5.826, 2.222, 15.339], [6.558, 8.209, 13.064], [5.968, 2.091, 9.801], [7.906, 6.564, 13.707], [8.012, 4.591, 16.077], [10.085, 10.064, 14.469], [9.404, 2.404, 12.079], [3.32, 5.849, 13.165], [8.657, 1.249, 18.402], [3.724, 2.993, 15.721], [10.077, 5.281, 14.424], [1.342, 2.792, 19.435], [6.934, 2.787, 18.939], [7.927, 7.496, 17.728]]}, "structure_after_r2SCAN": {"cell_angstrom": [10.5, 10.5, 29.0], "elements": "Si O O Si O O Si O O O O O O O O O O O Si Si O Si O O O O Si Si O O Si O O Si Si O Si O Si Si O O O O Si Si O O O O O O O Si Si O O O Si Si Si O O Si O O O Si O O O Si O O O O Hf O O O O Hf O O O O Hf O O O O O O Hf O Hf O O Hf O O O O Hf Hf Hf Hf Hf O Hf Hf Hf Hf O Hf Hf Hf O Hf O O O O Hf O Hf O O O O O O O O O O Hf O O Hf O Hf O O O Y O O Tm O O Y O O O Y Tm Y Tm Tm O O O O", "tags": "00100110100011011001000010011011101100100111100001101101110010010111010111121121111211222212122221221222112121112122112211122111221212221122211211111111111111111111", "positions_angstrom": [[9.808, 4.388, 5.989], [6.827, 3.411, 7.782], [9.959, 6.501, 11.915], [0.954, 9.727, 6.436], [6.502, 7.398, 5.44], [5.044, 6.879, 9.755], [3.008, 4.503, 9.164], [2.878, 5.903, 8.344], [8.637, 7.307, 9.766], [0.759, 0.532, 5.45], [5.803, 4.938, 5.992], [9.678, 7.114, 7.444], [5.773, 2.948, 12.369], [4.626, 0.738, 11.448], [9.866, 4.404, 7.603], [3.021, 8.329, 9.209], [7.467, 9.082, 11.264], [4.779, 7.23, 7.277], [6.358, 0.833, 6.424], [8.371, 10.346, 11.042], [8.28, 4.0, 5.594], [10.03, 7.358, 5.881], [0.396, 3.266, 5.496], [7.738, 0.859, 7.323], [3.624, 4.878, 10.697], [0.888, 8.255, 5.755], [6.811, 3.658, 6.186], [10.112, 6.957, 10.371], [2.358, 9.895, 11.18], [4.859, 0.7, 7.14], [0.051, 4.198, 9.08], [2.429, 7.26, 11.646], [5.351, 6.138, 12.235], [3.263, 0.778, 7.574], [5.828, 3.475, 9.015], [9.726, 8.536, 19.611], [3.914, 7.117, 8.62], [10.159, 9.804, 7.458], [2.032, 2.319, 13.132], [6.037, 6.415, 6.635], [4.265, 3.652, 8.601], [8.344, 4.317, 12.591], [2.292, 1.939, 11.563], [1.634, 3.701, 9.042], [5.893, 1.739, 11.317], [0.844, 1.93, 6.301], [7.196, 6.24, 7.794], [6.655, 10.052, 5.443], [10.175, 5.834, 5.314], [3.0, 1.377, 14.099], [0.263, 5.709, 9.632], [2.39, 1.992, 6.864], [0.528, 8.276, 10.22], [3.124, 0.753, 10.79], [7.415, 8.677, 5.837], [7.411, 1.158, 11.534], [9.781, 3.286, 10.143], [3.179, 0.952, 9.191], [9.21, 0.554, 7.97], [8.287, 7.394, 8.212], [1.012, 1.62, 19.7], [6.299, 2.237, 5.579], [8.869, 8.301, 5.193], [2.12, 8.399, 10.584], [10.222, 1.77, 7.5], [6.232, 4.614, 10.101], [2.514, 3.81, 13.521], [5.151, 5.623, 10.741], [7.6, 8.695, 7.48], [8.93, 0.278, 9.557], [2.43, 9.941, 7.104], [9.106, 5.695, 13.006], [9.09, 1.039, 16.073], [5.597, 5.082, 17.427], [6.0, 5.671, 19.819], [6.184, 9.337, 23.401], [6.646, 3.785, 13.958], [2.163, 0.451, 19.667], [2.685, 9.34, 23.403], [10.116, 0.759, 19.521], [9.982, 8.168, 15.154], [7.088, 0.848, 15.339], [3.065, 7.191, 14.881], [4.43, 6.934, 21.399], [9.575, 0.14, 12.107], [1.609, 9.499, 14.714], [4.428, 2.936, 22.975], [9.682, 6.898, 23.36], [0.932, 9.659, 21.59], [2.682, 4.085, 23.413], [6.211, 7.518, 15.429], [6.18, 1.644, 23.346], [4.459, 8.987, 13.066], [2.682, 0.274, 21.87], [0.924, 1.689, 21.39], [6.184, 0.275, 21.873], [4.428, 1.684, 21.39], [3.142, 5.075, 16.448], [9.683, 0.278, 21.876], [9.684, 9.342, 23.408], [8.752, 5.725, 19.109], [4.433, 9.657, 21.584], [7.932, 1.688, 21.394], [4.434, 8.19, 22.98], [1.139, 9.079, 19.289], [6.078, 8.852, 17.066], [0.93, 2.936, 22.98], [7.661, 4.557, 17.897], [6.177, 4.085, 23.403], [1.721, 4.47, 17.663], [8.072, 7.561, 19.356], [3.538, 9.894, 14.414], [7.935, 8.191, 22.98], [2.768, 8.152, 19.754], [6.18, 5.525, 21.879], [2.681, 5.526, 21.886], [4.843, 3.926, 18.913], [6.992, 10.667, 17.333], [0.933, 8.193, 22.985], [9.68, 1.646, 23.351], [0.696, 6.078, 17.02], [5.066, 10.1, 15.704], [9.16, 3.304, 17.583], [9.682, 5.528, 21.886], [7.935, 6.937, 21.398], [1.253, 7.71, 15.88], [8.091, 2.282, 14.099], [6.109, 8.427, 19.211], [7.933, 4.411, 21.593], [7.936, 9.659, 21.588], [3.247, 5.325, 19.341], [2.682, 6.898, 23.356], [7.639, 9.805, 14.28], [2.678, 1.643, 23.341], [0.931, 4.412, 21.598], [6.185, 6.895, 23.351], [4.641, 6.254, 15.917], [1.313, 8.939, 17.4], [4.428, 4.408, 21.588], [7.93, 2.939, 22.98], [9.68, 4.088, 23.412], [4.405, 7.134, 19.315], [3.696, 2.953, 17.757], [0.928, 6.939, 21.402], [4.926, 4.835, 14.511], [9.826, 3.3, 15.413], [1.345, 3.201, 16.218], [0.43, 2.137, 13.493], [8.411, 6.814, 15.528], [4.364, 7.727, 17.381], [5.75, 2.413, 15.197], [6.448, 8.255, 12.944], [5.938, 2.067, 9.749], [7.885, 6.657, 13.482], [7.778, 4.7, 15.812], [9.983, 10.21, 14.293], [9.282, 2.42, 11.975], [3.205, 5.855, 12.974], [8.472, 1.434, 18.197], [3.632, 3.135, 15.523], [9.986, 5.374, 14.331], [1.164, 3.051, 19.115], [6.727, 2.99, 18.748], [7.838, 7.783, 17.379]]}, "notes_on_the_results": {"known_limit": "Where our DFT code holds a lanthanide's 4f shell in the core, it uses pslibrary's PAW files with an added f projector. That projector was set by agreement with VASP, so a repeat in VASP isn't wholly independent. "}, "run_times": ["melt and quench of 2 cells with the learned potential PET-MAD, 64 runs (164 atoms): 2,358 to 5,002 s each on 4 vCPUs (AMD EPYC, Intel Xeon).", "r²SCAN relaxation in our DFT code, 128 runs (164 atoms): 153 to 1,364 s each on 16 vCPUs (AMD EPYC, Intel Xeon).", "HSE06 single point in our DFT code, 4 runs (164 atoms): 832 to 1,126 s each on 16 vCPUs (AMD EPYC, Intel Xeon)."]}